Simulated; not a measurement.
{"formula": "SrAg3Ni4O12", "space_group": "Im-3", "property": "band gap", "method": {"name": "HSE06, without phonons or spin–orbit coupling", "program": "dft", "known_error": "In our tests HSE06 and r²SCAN disagreed on which magnets are half-metals, as on Co₂MnSi and Co₂FeSi, and we have no test of one spin's gap against measurement."}, "notes": ["HSE06 exaggerates a metal's splitting of the spins, and can make a half-metal of one that really has no such gap, or no moments.", "The calculation keeps the crystal's symmetry, so it could miss a gap that needs orbitals or charges to order, or atoms to pair.", "The remaining notes are on the crystal's structure and ground state.", "r²SCAN+U can choose the wrong magnetic order, or give one to a crystal that really has none."], "caution": "The crystal's structure or ground state is in some doubt; see the notes after the results.", "structure": {"cell": {"a": 7.407}, "sites": [["Ag", "6b", 0, 0.5, 0.5], ["Sr", "2a", 0, 0, 0], ["Ni", "8c", 0.25, 0.25, 0.25], ["O", "24g", 0, 0.1856, 0.3025]], "relaxed_in": "r²SCAN+U (U = 2.4 eV on Ni)", "starting_structure": "a calculated one from the Open Quantum Materials Database"}, "values": {"band_gap_eV": 0.0, "gap_of_one_spin_eV": 2.55, "sizes_of_the_largest_moments_within_atomic_spheres_μB": {"Ni": 1.08, "O": 0.12}}, "ground_state": {"method": "r²SCAN+U", "program": "dft", "energy_above_hull_meV_per_atom": 54, "band_gap_eV": 0.0, "magnetic_order": "ferromagnetic"}, "notes_on_the_results": {"notes": ["It is a half-metal in HSE06: the minority spin has a gap of 2.55 eV, with the Fermi level about 1.0 eV above the gap's lower edge.", "In r²SCAN+U it is a half-metal too.", "The remaining notes are on the crystal's structure and ground state.", "The crystal comes out as a metal with its U, which suits insulators: a U favours moments, and an order of charges or orbitals that would open a gap can be missed."]}, "run_times": {"this_property": ["HSE06 single point with band energies (20 atoms, 5×5×5 k-mesh, bands at 7 k-points, spin-polarised): 1.9 min on 16 vCPUs (Intel Xeon).", "HSE06 single point with band energies (20 atoms, 5×5×5 k-mesh, bands at 7 k-points, spin-polarised): 2.1 min on 32 vCPUs (Intel Xeon).", "PBEsol+U single point, 6 runs (20 atoms, 3×3×3 k-mesh, spin-polarised): 7 to 35 s each on 4 vCPUs (Intel Xeon), summing to 2.0 min.", "PBEsol+U search for the lowest filling of the orbitals (20 atoms, 3×3×3 k-mesh, spin-polarised, light settings): 3.0 min on 4 vCPUs (Intel Xeon).", "Together these used 1.9 vCPU-hours."]}}